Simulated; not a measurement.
{"formula": "Eu3GdV4O16", "space_group": "C222", "property": "refractive index and optical absorption", "method": {"name": "r²SCAN by independent particles, moved to HSE06's gap, without excitons, local fields, phonons or spin–orbit coupling", "program": "dft", "known_error": "We have no test on magnets, and in our tests on 54 other crystals with direct gaps over 1.2 eV, it missed the refractive index measured below the gap by 3% on average."}, "notes": ["Spin–orbit coupling, which is left out, splits a partly filled f shell, and may change the gap and this spectrum markedly.", "The onsets share the error of HSE06's gap. We have no test on trivalent europium, whose empty 4f level may set the gap, and in our tests on three chalcogenides of divalent europium, whose gaps start from 4f levels, HSE06 was 1 to 1.5 eV narrower than the measured gap.", "Coordinates of k are in the reciprocal axes of the conventional cell.", "The remaining notes are on the crystal's structure and ground state.", "r²SCAN puts Eu's filled 4f levels too high, which narrows the gap of a compound of divalent Eu or closes it, and its volume can be 5% too small. It also binds trivalent Eu too weakly, by about 0.6 eV for each Eu atom beyond its usual error, in our test against measurement.", "Beside the open 4f shell of trivalent Ce, Eu or Yb, the gap in r²SCAN usually opens at the 4f levels, and was 4 to 8 times too narrow in our tests on five oxides.", "r²SCAN can choose the wrong magnetic order, or give one to a crystal that really has none."], "caution": "Some of these results are doubtful; see the notes after them.", "structure": {"cell": {"a": 6.355, "b": 10.274, "c": 10.2}, "sites": [["Eu", "2a", 0, 0, 0], ["Eu", "4k", 0.25, 0.25, 0.2505], ["Gd", "2c", 0.5, 0, 0.5], ["V", "2b", 0, 0.5, 0], ["V", "2d", 0, 0, 0.5], ["V", "4k", 0.25, 0.25, 0.7495], ["O", "8l", 0.0799, 0.3408, 0.6576], ["O", "8l", 0.078, 0.1605, 0.8413], ["O", "8l", 0.1715, 0.4102, 0.0919], ["O", "8l", 0.1722, 0.0902, 0.4089]], "relaxed_in": "r²SCAN", "starting_structure": "a guess, made by putting other elements into another crystal's structure, and relaxing or resizing it with learned potentials"}, "values": {"refractive_index_at_long_wavelengths": 1.95, "electronic_permittivity": 3.81, "refractive_index_at_589_nm": 1.99, "refractive_index_at_589_nm_by_polarisation": {"along a": 2.11, "along b": 1.94, "along c": 1.92}, "birefringence_at_long_wavelengths": 0.168, "birefringence_at_589_nm": 0.19, "abbe_number": 31, "onset_of_direct_absorption_at_1_per_μm_eV": 3.52, "onset_above_band_gap_eV": 0.06, "onset_of_direct_absorption_at_10_per_μm_eV": 3.78, "direct_absorption_at_589_nm_per_μm": 0, "efficiency_of_an_ideal_solar_cell_0.5_μm_thick_by_direct_absorption_percent": 1.2}, "ground_state": {"method": "r²SCAN", "program": "dft", "energy_above_hull_meV_per_atom": 0, "magnetic_order": "ferrimagnetic", "kind_of_order_is_decided_in_this_method": false}, "notes_on_the_results": {"notes": ["Every transition is moved up by 2.88 eV, which makes the least direct gap 3.47 eV, as in HSE06. That is also its band gap, to within 0.02 eV. The calculated cell is nearly 2 copies of a smaller one, whose bands it folds together, so the least direct gap here may be an indirect gap of that smaller cell.", "The transition across r²SCAN's least direct gap, at a point near k = (0.53, 0, 0) in this cell's folded zone, is weak: its Kane energy 2|p|²/m is 0.01 eV, as a mean over polarisations (0.04 along a, 0.00 along b and 0.00 along c). Several states lie at each end, and the Kane energy is summed over those at one end. No transition at that point up to 3.0 eV higher has a mean Kane energy of 1 eV.", "Some polarisation reaches 1 per μm at 3.51 eV, and at 3.68 eV all of them do, a spread of 0.18 eV. By axis, it is first reached at 3.51 eV along a, 3.53 eV along b and 3.68 eV along c.", "Up to 10 eV, the mean ε₂, smoothed by 0.1 eV, has peaks of 0.87 at 3.8 eV and 5.1 at 7.3 eV.", "The shift exceeds the gap that it corrects, so the strength of the absorption near the edge is uncertain. Where that absorption is strong, the index is uncertain too, even at long wavelengths. In a magnet one shift for all transitions is crude, and those within an ion's own shell, which colour many such crystals, are missing. r²SCAN misplaces the f levels of Eu and Gd, so the transitions from or to them are unreliable.", "The remaining notes are on the crystal's structure and ground state.", "Its Eu has a moment of about 6 μB, which marks it as trivalent, or nearly so. The real trivalent ion has no moment in its ground state, since its orbital moment, which is left out here, cancels its spin. r²SCAN also puts its one empty majority-spin 4f level at or just above the Fermi level, which closes any real gap or makes it far too narrow.", "The magnetic order is undecided, since the lowest states are too close to rank with confidence."]}, "run_times": {"this_property": ["HSE06 single point with band energies (24 atoms, 24 k-points, bands at 8 k-points, spin-polarised): 4.5 min on 16 vCPUs (Intel Xeon).", "r²SCAN single point with independent-particle optics (24 atoms, 144 k-points, 254 bands, k·p interpolation between the k-points, spin-polarised): 4.4 min on 16 vCPUs (Intel Xeon).", "r²SCAN single point with independent-particle optics (24 atoms, 144 k-points, 1 k-point for the optics, 99 empty bands, spin-polarised): 5.4 min on 16 vCPUs (Intel Xeon).", "Together these used 3.8 vCPU-hours."]}}